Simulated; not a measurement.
{"formula": "Sc2Hf2Sn2N", "space_group": "I4/mmm", "property": "Mössbauer parameters", "of": {"nucleus": "119Sn"}, "method": {"name": "r²SCAN", "program": "dft", "known_error": "In our tests its isomer shifts missed 27 measured ones by 0.12 mm/s on average, and its splittings were typically a quarter off, and too large for tin(II)."}, "notes": ["The parameters are for atoms at rest. Velocities are for the γ ray of 23.87 keV. The splitting has the sign of eQVzz, for the excited level's tabulated quadrupole moment Q of −132 mb (Stone, IAEA, INDC(NDS)-0833, 2021).", "The isomer shift is against CaSnO₃ or SnO₂, from the density at the nucleus by a straight line that is fitted to the measured shifts of 27 sites. How well it ranks similar crystals hasn't been tested.", "Spin–orbit coupling is left out, which can move the gradients at and beside Hf and Sn. In our tests it moved some heavy elements' by next to nothing, and Bi's in Bi₂Se₃ by over half."], "values": {"sites": {"Sn": {"isomer_shift_mm_per_s": 1.74, "quadrupole_splitting_mm_per_s": 0.35, "Vzz_1e21_V_per_m2": -4.28, "asymmetry": 0, "Vzz_axis": "along c (towards a neighbouring Sc)"}}}, "structure": {"cell": {"a": 4.353, "c": 15.077}, "sites": [["Sc", "4e", 0, 0, 0.1557], ["Hf", "4c", 0, 0.5, 0], ["Sn", "4e", 0, 0, 0.3549], ["N", "2a", 0, 0, 0]], "relaxed_in": "r²SCAN", "starting_structure": "a calculated one from the Alexandria database"}, "ground_state": {"method": "r²SCAN", "program": "dft", "energy_above_hull_meV_per_atom": 66, "magnetic_order": "none"}, "notes_on_the_results": {"notes": ["By Löwdin's projections, Sn's valence shell holds 1.41 s and 3.30 p electrons, of which the p orbital along the axis of Vzz holds 1.14 electrons, and the two across it 1.08 each on average. These counts move charge from anions to cations, so they compare only between sites with like neighbours, and to about 0.03 electron. In our tests an imbalance of under 0.2 electron followed the gradient poorly. In a few test crystals an s electron was worth about +3.6 mm/s of shift, and a p electron −0.4."]}, "run_times": {"this_property": ["r²SCAN single point with electric field gradients (7 atoms, 3,087 k-points): 17 s on 16 vCPUs (AMD EPYC).", "r²SCAN single point with electric field gradients (7 atoms, 1,728 k-points): 32 s on 4 vCPUs (AMD EPYC).", "r²SCAN single point (7 atoms, 800 k-points): 24 s on 4 vCPUs (AMD EPYC).", "Together these used 8.3 vCPU-minutes."]}}